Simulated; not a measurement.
{"formula": "Pu5Ru3", "space_group": "I4/mcm", "property": "Mössbauer parameters", "of": {"nucleus": "99Ru"}, "method": {"name": "r²SCAN", "program": "dft", "known_error": "In our tests its isomer shifts missed 11 measured ones by 0.06 mm/s on average, of a range of 1.9."}, "notes": ["The parameters are for atoms at rest. Velocities are for the γ ray of 89.4 keV. The coupling is eQVzz, for the excited level's tabulated quadrupole moment Q of +231 mb (Stone, IAEA, INDC(NDS)-0833, 2021). A site's number counts its element's sites in the structure's order.", "The hyperfine field rests on the calculated magnetic order, leaves out its orbital and dipolar parts, which can be as large, and isn't given as a value. In our tests on two oxides, with parallel spins, it was 0.9 and 2.9 times the measured one.", "The isomer shift is against Ru metal, from the density at the nucleus by a straight line that is fitted to the measured shifts of 11 sites. Four of those are complex ions, which we calculated in salts of our own choice. We haven't compared this nucleus's calculated couplings with measured ones.", "Spin–orbit coupling is left out, which can move the gradients at and beside Pu. In our tests it moved some heavy elements' by next to nothing, and Bi's in Bi₂Se₃ by over half.", "The gradients are those of the magnetic state, whose order, uneven filling of the orbitals or slight distortion can give a site a gradient or an asymmetry that the structure's symmetry forbids.", "The remaining notes are on the crystal's structure and ground state.", "A partly filled 5f shell has several states in r²SCAN, and a calculation can end in one that is up to 0.1 eV per atom above the lowest, with another gap and another ranking of the magnetic orders. In our tests, r²SCAN's volumes for metals with moments on plutonium ran from 6% too small to 10% too large.", "The ground state's moments on plutonium are the spins alone, without the orbital moments that spin–orbit coupling brings. The real moments on plutonium, and their order, may be quite different, and in many such metals they vanish.", "DFT can miss strong correlation in the 5f bands of plutonium, so the real states at the Fermi level may be quite different.", "r²SCAN can give a metal moments that are too large, or that the real one lacks, and can choose the wrong order."], "caution": "The crystal's structure or ground state is in some doubt; see the notes after the results.", "structure": {"cell": {"a": 10.71, "c": 6.111}, "sites": [["Pu", "4b", 0, 0.5, 0.25], ["Pu", "16k", 0.086, 0.2136, 0], ["Ru", "4a", 0, 0, 0.25], ["Ru", "8h", 0.1572, 0.6572, 0]], "relaxed_in": "r²SCAN", "starting_structure": "a measured one from the Crystallography Open Database"}, "values": {"sites": {"Ru1": {"isomer_shift_mm_per_s": 0.19, "quadrupole_coupling_mm_per_s": -0.87, "Vzz_1e21_V_per_m2": -11.2, "asymmetry": 0, "Vzz_axis": "along c (towards a neighbouring Ru)", "contact_hyperfine_field_T": null}, "Ru2": {"isomer_shift_mm_per_s": 0.23, "quadrupole_coupling_mm_per_s": -0.79, "Vzz_1e21_V_per_m2": -10.3, "asymmetry": 0.58, "Vzz_axis": "along c", "contact_hyperfine_field_T": null}}, "mean_isomer_shift_mm_per_s": 0.21}, "ground_state": {"method": "r²SCAN", "program": "dft", "energy_above_hull_meV_per_atom": 3, "magnetic_order": "ferrimagnetic", "kind_of_order_is_decided_in_this_method": false}, "notes_on_the_results": {"notes": ["At Ru1 the calculation gives a contact hyperfine field of −9.4 T, counted as positive along the crystal's net spin moment.", "At Ru2 the calculation gives a contact hyperfine field of −30.0 T, counted as positive along the crystal's net spin moment.", "By Löwdin's projections, Ru1's d orbitals hold 7.34 electrons, and dxy + dx²−y² − (dxz + dyz)/2 − dz² is +0.16, with z along the axis of Vzz; Ru2's d orbitals hold 7.30 electrons, and dxy + dx²−y² − (dxz + dyz)/2 − dz² is −0.03, with z along the axis of Vzz. These counts move charge from anions to cations, so they compare only between sites with like neighbours, and to about 0.03 electron. A positive imbalance makes Vzz more positive, but uneven p orbitals, which aren't counted, often outweigh it.", "The remaining notes are on the crystal's structure and ground state.", "Its volume ends 6% larger and its cell's c ends 7% longer than in the measured structure from which it began, which is beyond the usual error.", "The magnetic order is undecided, since the lowest states are too close to rank with confidence."]}, "run_times": {"this_property": ["r²SCAN single point with electric field gradients, 2 runs (16 atoms, spin-polarised): 1.9 min (256 k-points) and 3.9 min (648 k-points) on 16 vCPUs (AMD EPYC).", "r²SCAN single point (16 atoms, 256 k-points, spin-polarised): 2.1 min on 16 vCPUs (AMD EPYC).", "Together these used 2.1 vCPU-hours."]}}